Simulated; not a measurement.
{"formula": "NbCrFe", "space_group": "Imma", "property": "orbital make-up of the electronic states", "method": {"name": "r²SCAN, with Löwdin's projections of the states", "program": "our DFT code", "known_error": "In our tests on 61 crystals, our DFT code and VASP agreed within 0.05 eV on a centre and 1 point on a share nine times in ten, but another choice of orbitals often changes a share by 10 to 60% of itself, and typically moves a centre by 0.1 eV, or by 0.3 for an early metal's d and 0.7 for a metal's p."}, "notes": ["Our DFT code projects the states on free atoms' orbitals, made orthogonal by Löwdin's method, and our own script averages over energy, so counts and shares are approximate.", "A shell's centre is the mean energy of the middle 80% of its filled states, over all its element's atoms, and its marks are the means around their 10% and 90% points. Its count includes its share of the bonds, so a formally empty shell has one too.", "Energies are from the Fermi level, and states are counted down to −12 eV, or −17 for Nb 4d and Cr 3d. A shell may have gaps between its marks, so its centre is a mean and needn't be a level. Weight in a distant band can pull a mark far out, and the centre too.", "Densities of states are of both spins, and are converged to about 5%, except beside narrow peaks and in dips. Those at the Fermi level are averaged over about 0.1 eV, so beside a steep edge they take in its tail.", "The rest of the states lies in shells that aren't named, such as most elements' outer s, or in no orbital, as between the atoms. Most metals' empty p shells aren't projected on, so their neighbours' counts and shares take in part of that weight.", "The remaining notes are on the crystal's structure and ground state.", "r²SCAN puts the magnetic metals Cr, Fe and Co too low in energy beside many of their compounds, so one that has been made can seem unstable, most of all where that element is among its competing phases.", "r²SCAN can give a metal moments that are too large, or that the real one lacks, and can choose the wrong order."], "caution": "The crystal's structure or ground state is in some doubt; see the notes after the results.", "values": {"filled_shells": {"Nb 4d": {"electrons_per_atom": 4.3, "centre_eV": -2.26, "lower_mark_eV": -4.4, "upper_mark_eV": -0.6}, "Cr 3d": {"electrons_per_atom": 5.2, "centre_eV": -1.92, "lower_mark_eV": -4.0, "upper_mark_eV": -0.5}, "Fe 3d": {"electrons_per_atom": 6.7, "centre_eV": -2.73, "lower_mark_eV": -4.4, "upper_mark_eV": -1.0}}, "states_at_the_fermi_level_per_eV_per_atom": 0.89, "mean_states_per_eV_per_atom_in_ranges_from_the_fermi_level": {"−1.5 to 0 eV": 1.15, "−0.3 to 0 eV": 0.71, "0 to 0.3 eV": 0.89, "0 to 1.5 eV": 1.1}, "shares_at_the_fermi_level_percent": {"Cr 3d": 32, "Nb 4d": 31, "Fe 3d": 27, "the rest": 10}, "states_at_the_fermi_level_per_eV_per_atom_of_its_element": {"Nb 4d": 0.82, "Cr 3d": 0.86, "Fe 3d": 0.72}}, "structure": {"cell": {"a": 4.797, "b": 4.864, "c": 7.037}, "sites": [["Nb", "4e", 0, 0.25, 0.6237], ["Cr", "4c", 0.25, 0.25, 0.25], ["Fe", "4a", 0, 0, 0]], "relaxed_in": "r²SCAN", "starting_structure": "a calculated one from the Alexandria database"}, "ground_state": {"method": "r²SCAN", "program": "our DFT code", "energy_above_hull_meV_per_atom": 108, "magnetic_order": "antiferromagnetic"}, "notes_on_the_results": {"notes": ["Within 1.5 eV of the Fermi level the density of states, per eV and atom and averaged over about 0.1 eV, is highest (1.91) at the lower end of that range. Within 1.5 eV of the Fermi level it is lowest (0.66) at −0.20 eV.", "The remaining notes are on the crystal's structure and ground state.", "Another structure of this formula, one from the Materials Project in space group Amm2, lies 7 meV per atom below the crystal.", "In its magnetic order, a distortion strains the crystal by up to 1.5%, which is averaged out in the structure that is given."]}, "run_times": {"this_property": ["Our DFT code, r²SCAN single point with density of states (12 atoms, 9×9×9 k-mesh, 16×16×16 k-mesh for the density of states, spin-polarised): 5.1 min on 16 vCPUs (Intel Xeon)."]}}